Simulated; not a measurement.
{"formula": "W2MoSe2S4", "space_group": "P3m1", "property": "electronic permittivity and Born charges", "method": {"name": "HSE06 perturbation theory, with the ions held, on the structure from r²SCAN+rVV10", "program": "dft", "known_error": "In our tests of HSE06 on 19 crystals without moments, the electronic permittivity was typically 2% from the measured one, and at worst 35% too low."}, "notes": ["The indices and the reflectance, at normal incidence, hold well below the gap and above the vibrations, and the polarisability is by Clausius and Mossotti's relation. A single permittivity is a mean over directions, and the single index and the reflectance follow from the mean electronic permittivity. The principal indices are listed lowest first, and the birefringence is their spread.", "Tensors have x along a and y in the plane of a and b, and a Born tensor is that of the atom at its site's listed position, with a row for each direction of the field. An element's sites are numbered in the structure's order.", "The structure's stability wasn't tested in HSE06.", "The values leave out spin–orbit coupling."], "caution": "Some of these results are doubtful; see the notes after them.", "values": {"electronic_permittivity": 10.6, "refractive_index": 3.25, "principal_refractive_indices": [2.211, 3.659, 3.659], "birefringence": 1.448, "reflectance_below_the_gap": 0.28, "electronic_polarisability_Å3_per_formula_unit": 31.9, "electronic_permittivity_tensor": [[13.4, 0, 0], [0, 13.4, 0], [0, 0, 4.89]], "born_charges_e": [{"site": "W1", "mean": -0.43, "tensor": [[-0.49, 0, 0], [0, -0.49, 0], [0, 0, -0.3]]}, {"site": "W2", "mean": -0.45, "tensor": [[-0.51, 0, 0], [0, -0.51, 0], [0, 0, -0.35]]}, {"site": "Mo", "mean": -1.43, "tensor": [[-1.9, 0, 0], [0, -1.9, 0], [0, 0, -0.49]]}, {"site": "Se1", "mean": 0.73, "tensor": [[0.97, 0, 0], [0, 0.97, 0], [0, 0, 0.25]]}, {"site": "Se2", "mean": 0.73, "tensor": [[0.96, 0, 0], [0, 0.96, 0], [0, 0, 0.27]]}, {"site": "S1", "mean": 0.22, "tensor": [[0.25, 0, 0], [0, 0.25, 0], [0, 0, 0.15]]}, {"site": "S2", "mean": 0.22, "tensor": [[0.25, 0, 0], [0, 0.25, 0], [0, 0, 0.18]]}, {"site": "S3", "mean": 0.21, "tensor": [[0.24, 0, 0], [0, 0.24, 0], [0, 0, 0.15]]}, {"site": "S4", "mean": 0.2, "tensor": [[0.24, 0, 0], [0, 0.24, 0], [0, 0, 0.13]]}]}, "structure": {"cell": {"a": 3.21, "c": 19.653}, "sites": [["W", "1a", 0, 0, 0], ["W", "1b", "1/3", "2/3", 0.3163], ["Mo", "1a", 0, 0, 0.6433], ["Se", "1b", "1/3", "2/3", 0.5572], ["Se", "1b", "1/3", "2/3", 0.7293], ["S", "1a", 0, 0, 0.2375], ["S", "1a", 0, 0, 0.3951], ["S", "1b", "1/3", "2/3", 0.0788], ["S", "1b", "1/3", "2/3", 0.9212]], "relaxed_in": "r²SCAN+rVV10", "starting_structure": "a calculated one from the Alexandria database"}, "ground_state": {"method": "r²SCAN+rVV10", "program": "dft", "energy_above_hull_meV_per_atom": 20, "magnetic_order": "none"}, "notes_on_the_results": {"notes": ["Where the gap without exact exchange is narrow or closed, as it is here, HSE06's electronic permittivity can be far off.", "The remaining notes are on the crystal's structure and ground state.", "In a separate calculation of its elastic constants at 0 K, a strain lowered the structure's energy, so it came out mechanically unstable. These values are for it undistorted.", "At its size, the gap in r²SCAN+rVV10 is typically 20 to 40% too narrow, by our tests, and can be under half the real one."]}, "run_times": {"this_property": ["HSE06 single point (9 atoms, 98 k-points): 15 s on 16 vCPUs (AMD EPYC).", "HSE06 DFPT permittivity and Born charges with their ground state (9 atoms, 98 k-points, 128-point k-mesh for the field's response in a reduced basis, 392-point k-mesh for the sum of the electric susceptibility, 16-point k-mesh for the exact exchange in that response): 23 min on 32 vCPUs (Intel Xeon).", "Together these used 13 vCPU-hours."]}}